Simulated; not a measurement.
{"formula": "PuBr2Cl4", "space_group": "C2/m", "property": "Bader charges", "method": {"name": "r²SCAN+rVV10, with Bader's analysis of the density", "program": "our DFT code", "known_error": "In our tests on over 100 crystals, our DFT code's and VASP's mean charges of an element differed by 0.01 e in the median, and by about 0.3 e at most, in perchlorates, where our DFT code's match a calculation with all the electrons."}, "notes": ["Sites are numbered by element in the order of the structure's list, and are given only where an element's atoms differ by 0.05 e or more.", "A Bader charge is not an oxidation state: in a salt it's usually smaller, and in an alloy it also counts how the atoms share the space.", "Our own script averages the atoms' charges, and gives any maximum of the density on a bond between two like atoms of a non-metal or metalloid to those atoms.", "The values leave out spin–orbit coupling.", "The remaining notes are on the crystal's structure and ground state.", "A partly filled 5f shell has several states in r²SCAN, and a calculation can end in one that is up to 0.1 eV per atom above the lowest, with another gap and another ranking of the magnetic orders.", "r²SCAN puts the filled 5f levels of plutonium too high and the empty ones too low, so the real gap may be much wider than r²SCAN's, as it was by 1.5 to 2 eV in our tests of three dioxides.", "With spin–orbit coupling a gap in r²SCAN+rVV10 is usually too narrow, so it needn't be nearer the real one than the gap without.", "r²SCAN+rVV10 can choose the wrong magnetic order, or give one to a crystal that really has none."], "caution": "The crystal's structure or ground state is in some doubt; see the notes after the results.", "structure": {"cell": {"a": 11.49, "b": 4.153, "c": 10.41, "beta": 120.34}, "sites": [["Pu", "2a", 0, 0, 0], ["Br", "4i", 0.0545, 0, 0.4319], ["Cl", "4i", 0.2026, 0, 0.2562], ["Cl", "4i", 0.3982, 0, 0.0751]], "relaxed_in": "r²SCAN+rVV10", "starting_structure": "a calculated one from the Alexandria database"}, "values": {"mean_charges_e": {"Pu": 2.21, "Br": 0.0, "Cl": -0.55}, "charges_of_unlike_sites_e": {"Cl1": -0.5, "Cl2": -0.61}, "mean_basin_volumes_Å3": {"Pu": 18.4, "Br": 35.9, "Cl": 30.8}}, "ground_state": {"method": "r²SCAN+rVV10", "program": "our DFT code", "energy_above_hull_meV_per_atom": 74, "magnetic_order": "ferromagnetic", "kind_of_order_is_decided_in_this_method": false}, "notes_on_the_results": {"notes": ["The remaining notes are on the crystal's structure and ground state.", "The crystal's relaxation moved far from the starting structure.", "The ground state's moments on plutonium are the spins alone, without the orbital moments that spin–orbit coupling brings. The real moments on plutonium, and their order, may be quite different, or they may vanish.", "The magnetic order is undecided, since the lowest states are too close to rank with confidence."]}, "run_times": {"this_property": ["Our DFT code, r²SCAN+rVV10 single point with Bader charges (7 atoms, 240 k-points, spin-polarised): 35 s on 16 vCPUs (Intel Xeon)."]}}